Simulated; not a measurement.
{"formula": "Mg3PdZn2", "space_group": "Cmmm", "property": "Bader charges", "method": {"name": "r²SCAN, with Bader's analysis of the density", "program": "our DFT code", "known_error": "In our tests on over 100 crystals, our DFT code's and VASP's mean charges of an element differed by 0.01 e in the median, and by about 0.3 e at most, in perchlorates, where our DFT code's match a calculation with all the electrons."}, "notes": ["A Bader charge is not an oxidation state: in a salt it's usually smaller, and in an alloy it also counts how the atoms share the space.", "Our own script averages the atoms' charges, and gives any maximum of the density on a bond between two like atoms of a non-metal or metalloid to those atoms.", "Electrons between the atoms, as in an electride, count as an atom's unless the density has a maximum there."], "structure": {"cell": {"a": 4.514, "b": 13.558, "c": 3.266}, "sites": [["Mg", "2a", 0, 0, 0], ["Mg", "4i", 0, 0.3384, 0], ["Pd", "2c", 0.5, 0, 0.5], ["Zn", "4j", 0, 0.1668, 0.5]], "relaxed_in": "r²SCAN", "starting_structure": "a calculated one from the Alexandria database"}, "values": {"mean_charges_e": {"Mg": 1.56, "Pd": -2.03, "Zn": -1.32}, "mean_basin_volumes_Å3": {"Mg": 6.0, "Pd": 29.9, "Zn": 26.0}}, "ground_state": {"method": "r²SCAN", "program": "our DFT code", "energy_above_hull_meV_per_atom": 54, "magnetic_order": "none"}, "run_times": {"this_property": ["Our DFT code, r²SCAN single point with Bader charges (6 atoms, 864 k-points): 25 s on 4 vCPUs (Intel Xeon)."]}}